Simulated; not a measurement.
{"formula": "Pb3U2Se8", "space_group": "C2/m", "property": "orbital make-up of the electronic states", "method": {"name": "r²SCAN+rVV10, with Löwdin's projections of the states", "program": "our DFT code", "known_error": "In our tests on 61 crystals, our DFT code and VASP agreed within 0.05 eV on a centre and 1 point on a share nine times in ten, but another choice of orbitals often changes a share by 10 to 60% of itself, and typically moves a centre by 0.1 eV, or by 0.3 for an early metal's d and 0.7 for a metal's p."}, "notes": ["Our DFT code projects the states on free atoms' orbitals, made orthogonal by Löwdin's method, and our own script averages over energy, so counts and shares are approximate.", "A shell's centre is the mean energy of the middle 80% of its filled states, over all its element's atoms, and its marks are the means around their 10% and 90% points. Its count includes its share of the bonds, so a formally empty shell has one too.", "Energies are from the valence-band top, and states are counted down to −12 eV, or −17 for Pb 6s, Pb 6p, U 6d and Se 4p. A shell may have gaps between its marks, so its centre is a mean and needn't be a level. Weight in a distant band can pull a mark far out, and the centre too.", "In reality the 5f states of U are much changed by spin–orbit coupling and by correlation, which are left out, so their figures are only a rough guide.", "The shares of the highest filled and the lowest empty state are means over any states that are degenerate with them. Those within 0.3 eV can differ, since a flatter band nearby can outweigh that state.", "The rest of the states lies in shells that aren't named, such as most elements' outer s, or in no orbital, as between the atoms. Most metals' empty p shells aren't projected on, so their neighbours' counts and shares take in part of that weight.", "The d shell of U is wide enough to take in part of the neighbours' states, so its weight in the filled states can be too high.", "These states are calculated without spin–orbit coupling, which would split Pb 6p and Se 4p, and could mix or swap the make-up of the band edges.", "The remaining notes are on the crystal's structure and ground state.", "A partly filled 5f shell has several states in r²SCAN, and a calculation can end in one that is up to 0.1 eV per atom above the lowest, with another gap and another ranking of the magnetic orders.", "The ground state's moments on uranium are the spins alone, without the orbital moments that spin–orbit coupling brings. The real moments on uranium, and their order, may be quite different, or they may vanish.", "r²SCAN puts the filled 5f levels of uranium too high and the empty ones too low, so the real gap may be much wider than r²SCAN's.", "The ground state's two gaps alone don't show whether spin–orbit coupling has inverted the bands.", "With spin–orbit coupling a gap in r²SCAN+rVV10 is usually too narrow, unless the bands are inverted, so it needn't be nearer the real one than the gap without.", "r²SCAN+rVV10 can choose the wrong magnetic order, or give one to a crystal that really has none."], "caution": "The crystal's structure or ground state is in some doubt; see the notes after the results.", "structure": {"cell": {"a": 14.688, "b": 8.443, "c": 6.855, "beta": 108.26}, "sites": [["Pb", "2a", 0, 0, 0], ["Pb", "4h", 0, 0.2588, 0.5], ["U", "4i", 0.2543, 0, 0.5163], ["Se", "4i", 0.1369, 0, 0.7464], ["Se", "4i", 0.3619, 0, 0.2681], ["Se", "8j", 0.1434, 0.2391, 0.2624]], "relaxed_in": "r²SCAN+rVV10", "starting_structure": "a calculated one from the Alexandria database"}, "values": {"filled_shells": {"Pb 6s": {"electrons_per_atom": 1.9, "centre_eV": -6.96, "lower_mark_eV": -9.4, "upper_mark_eV": -1.0}, "Pb 6p": {"electrons_per_atom": 1.6, "centre_eV": null, "lower_mark_eV": null, "upper_mark_eV": -1.4}, "U 6d": {"electrons_per_atom": 2.6, "centre_eV": null, "lower_mark_eV": null, "upper_mark_eV": -1.1}, "U 5f": {"electrons_per_atom": 2.8, "centre_eV": -0.91, "lower_mark_eV": -2.1, "upper_mark_eV": -0.3}, "Se 4p": {"electrons_per_atom": 4.4, "centre_eV": -2.0, "lower_mark_eV": -3.8, "upper_mark_eV": -0.6}}, "shares_within_0.3_eV_of_the_valence_band_top_percent": {"Se 4p": 58, "U 5f": 19, "Pb 6s": 14, "U 6d": 6, "Pb 6p": 1, "the rest": 1}, "shares_within_0.3_eV_of_the_conduction_band_bottom_percent": {"U 5f": 80, "Se 4p": 13, "U 6d": 3, "Pb 6p": 3, "Pb 6s": 1, "the rest": 2}, "shares_of_the_highest_filled_state_percent": {"Se 4p": 49, "U 5f": 35, "Pb 6s": 13, "Pb 6p": 1, "the rest": 2}, "shares_of_the_lowest_empty_state_percent": {"U 5f": 77, "Se 4p": 9, "U 6d": 8, "Pb 6p": 3, "the rest": 2}}, "ground_state": {"method": "r²SCAN+rVV10", "program": "our DFT code", "energy_above_hull_meV_per_atom": 111, "magnetic_order": "antiferromagnetic", "kind_of_order_is_decided_in_this_method": false}, "notes_on_the_results": {"notes": ["Part of Pb 6p lies far down, among the s bands, which pull its lower mark down to −11.9 eV, and can pull its centre too, which comes out at −3.72 eV, so neither is given as a value.", "Part of U 6d lies far down, among the s bands, which pull its lower mark down to −12.4 eV, and can pull its centre too, which comes out at −4.00 eV, so neither is given as a value.", "The remaining notes are on the crystal's structure and ground state.", "The magnetic order is undecided, since the states that were compared may fill their orbitals differently.", "An earlier run with moments ended about 28 meV per atom below the ground state that is given, in a state of the electrons that the final runs didn't find again. So the crystal's energy is probably too high by about that, and the differences between its magnetic orders are in doubt."]}, "run_times": {"this_property": ["Our DFT code, r²SCAN+rVV10 single point with density of states (13 atoms, 5×5×5 k-mesh, 576-point k-mesh for the density of states, spin-polarised): 6.6 min on 16 vCPUs (Intel Xeon)."]}}